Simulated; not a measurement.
{"formula": "Ba5In2Al2IrO13Cl", "space_group": "P6_3/mmc", "property": "lattice thermal conductivity", "of": {"temperature_K": 300}, "method": {"name": "harmonic phonons by finite displacements in r²SCAN", "program": "Our DFT code for the forces and phonopy 4.13 for the interpolation, with our own scripts for the force constants and sums", "known_error": "In our tests of r²SCAN, 11 of 136 crystals with a measured structure had an imaginary mode, and in 7 crystals whose lowest mode was at 20i to 73i cm⁻¹, VASP's lay within 9 cm⁻¹ of it."}, "notes": ["Its magnetic state has less symmetry than its space group, as has any distortion that comes with it, which can split modes, and where it makes two kinds of one named point, the softer is listed.", "The values leave out spin–orbit coupling.", "The remaining notes are on the crystal's structure and ground state.", "With spin–orbit coupling a gap in r²SCAN is usually too narrow, so it needn't be nearer the real one than the gap without.", "The magnetic orders were compared without spin–orbit coupling, which is strong on Ir, and can change which is lowest.", "r²SCAN can choose the wrong magnetic order, or give one to a crystal that really has none."], "caution": "Some of these results are doubtful; see the notes after them.", "values": {"conductivity_W_per_m_K": null}, "structure": {"cell": {"a": 5.874, "c": 25.231}, "sites": [["Ba", "2b", 0, 0, 0.25], ["Ba", "4f", "1/3", "2/3", 0.0399], ["Ba", "4f", "1/3", "2/3", 0.6307], ["In", "4e", 0, 0, 0.1122], ["Al", "4f", "1/3", "2/3", 0.1817], ["Ir", "2a", 0, 0, 0], ["O", "2c", "1/3", "2/3", 0.25], ["O", "12k", 0.1548, 0.3096, 0.5474], ["O", "12k", 0.1734, 0.3468, 0.1551], ["Cl", "2d", "1/3", "2/3", 0.75]], "relaxed_in": "r²SCAN", "starting_structure": "a measured one from the Crystallography Open Database"}, "ground_state": {"method": "r²SCAN", "program": "our DFT code", "energy_above_hull_meV_per_atom": 0, "magnetic_order": "antiferromagnetic"}, "notes_on_the_results": {"notes": ["No conductivity was calculated, since the Boltzmann equation needs every phonon to be real.", "There are imaginary modes at 6 of the 6 wavevectors that were calculated. The lowest calculated mode is 52i cm⁻¹ at Γ. It has 91% of its kinetic energy on O. O moves furthest. So the crystal would distort at 0 K, unless zero-point motion prevents it. Heat can make such a structure stable, which harmonic phonons can't show.", "The remaining notes are on the crystal's structure and ground state.", "The ground state's band edges weren't searched for again with spin–orbit coupling, so its gap with that may be too wide.", "Without a U, the gap in r²SCAN of a compound with moments on an open d shell can be several times too narrow.", "By the formula's charges, its Ir has four 5d electrons, and in an octahedron spin–orbit coupling usually leaves such an ion with no moment (J = 0). So the real crystal may well have no moments on Ir, and no order of them. In our tests K₂OsBr₆ and Ba₂YIrO₆ kept their moments even with the coupling, though both are really non-magnetic (Warzanowski et al., doi:10.1103/PhysRevB.108.125120, 2023; and Hammerath et al., arXiv:1707.06027, 2017)."]}, "run_times": {"this_property": ["Our DFT code, r²SCAN single point, 70 runs (96 atoms, 48 k-points, spin-polarised): 2.4 to 7.5 min each on 16 vCPUs (AMD EPYC), summing to 4.6 h.", "Our DFT code, r²SCAN single point, 120 runs (192 atoms, 24 k-points, spin-polarised): 2.9 to 14 min each on 32 vCPUs (AMD EPYC), summing to 8.7 h.", "Our DFT code, PBEsol+U single point, 4 runs (96 atoms, spin-polarised): from 26 s (8 k-points) to 83 s (48 k-points) on 16 vCPUs (AMD EPYC), summing to 3.5 min.", "Our DFT code, PBEsol+U search for the lowest filling of the orbitals (96 atoms, 4 k-points, spin-polarised, light settings): 1.8 min on 16 vCPUs (AMD EPYC).", "Our DFT code, PBEsol+U relaxation (96 atoms, 18 k-points, spin-polarised, 10 steps): 2.0 min on 16 vCPUs (AMD EPYC).", "Our DFT code, PBEsol+U single point with band energies, 2 runs (96 atoms, 30 k-points, spin-polarised): 2.8 min (bands at 38 k-points) and 3.1 min (bands at 43 k-points) on 16 vCPUs (AMD EPYC).", "Our DFT code, PBEsol+U DFPT permittivity and Born charges with their ground state (96 atoms, 18 k-points, further k-points of its own for the field's response, spin-polarised): 4.7 min on 16 vCPUs (AMD EPYC).", "phonopy, phonon spectrum and thermal properties from given force constants (48 atoms): 17 s on 4 vCPUs (Intel Xeon).", "phonopy, phonon density of states from given force constants (48 atoms): 5 s on 4 vCPUs (Intel Xeon).", "Together these used 356 vCPU-hours."]}}